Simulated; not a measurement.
{"step": "CH2NC* → CH2* + CN*", "face": "C54-TiSi₂(131)", "about": "Part of a network of reactions for the thermal atomic layer deposition of TiSi2 on itself. The slab was cut from the crystal at rev-vdW-DF2's lattice (a = 4.805, b = 8.267, c = 8.541 Å), and is 7.5 Å thick, with its lowest 50% of atoms held and Si and Ti outermost. In rev-vdW-DF2 its surface energy is 10% above that of the lowest face that was tried, (111), at chemical potentials midway between those of the film's equilibria with its two neighbouring solids. In rev-vdW-DF2's tests of this slab with Cl, CO and an adatom, a finer k-mesh than the energies' moved an energy of adsorption by up to 0.01 eV (0.8%), a wider cell (where the site was the same) by 0.008 eV (0.5%), and more held layers by 0.01 eV (0.7%), where the percentages are of those energies' mean size. By rev-vdW-DF2's static energies this ending would take up more Si even at the film's Si-poor limit, so a lone fragment here binds to a face that would probably be partly covered. The film is taken to be this form of the crystal, though it may grow in another, or be amorphous.", "method": "Plane-wave PAW DFT in our DFT code. rev-vdW-DF2 made the structures and vibrations, from starts that learned potentials proposed, and r²SCAN+rVV10, optB88-vdW and RPBE are single points on those structures. optB88-vdW is close kin to rev-vdW-DF2, so their agreement shows little, and RPBE has no dispersion, so it binds large fragments too weakly. A star marks what is adsorbed. Each fragment is alone in its cell on a clean face, where a film that grows is crowded and rough. Energies are electronic, with no zero-point energy unless they say so. The slab is Ti24Si48, with its lowest 36 atoms held, in a cell of 1.11 nm² by 22.5 Å, with a dipole correction. Its k-mesh is 2×2 shifted for structures and 3×3 shifted for energies, which are extrapolated from a Gaussian smearing of 0.2 eV. Each energy had a search for lower electronic states. rev-vdW-DF2's also tested for a magnet, and the other methods have spin only where it found one. Wavenumbers are with the slab held still, so by the reduced mass the stretch of a bond to one of its atoms is too low, by up to about half where that atom is much the lighter. Reactants and products are each at their lowest found, and apart, from runs that aren't among those timed here. Atoms count as bonded within 1.22 times the sum of their covalent radii plus 0.1 Å, and hollows of different stacking aren't told apart.", "search": "The learned potential PET-MAD began 18 scans and 40 guesses with the bonds half made, and refined the lowest, which it also tried at 24 other places. Another learned potential climbed from 32 copies of the lowest tops. DFT tried 3 of the lowest paths, and a lower one may exist. Moves between sites and conformers are taken to be faster than the step. One calculator jumped between all these structures, which is the likely cause of any warning on its trajectory's energy.", "known_errors": ["Against 15 barriers of small molecules on Ru, Rh, Ir and NiAl, derived from measurements (three are those of functionals that match molecular beams, one of them RPBE), the mean absolute error was 0.41 eV (46% of the mean size) in rev-vdW-DF2, 0.50 (55%) in r²SCAN+rVV10, 0.35 (39%) in optB88-vdW and 0.16 (18%) in RPBE. On average rev-vdW-DF2 put the 7 from the gas 0.56 eV (77%) too low, the 5 splittings on the surface 0.29 eV (31%) too low and the 3 recombinations 0.28 eV (22%) too high. In rev-vdW-DF2, 29 differences between them of over 0.2 eV (0.87 on average) were 58% off, and 86% had the right sign. So rev-vdW-DF2 missed our pass mark (0.2 eV and 25%, with differences under 50% off and 85% right in sign). RPBE met it. Trends between faces are barely tested. No measured case had a halogen, a precursor or a large ligand, or was on Mo or a silicide.", "A random 162 steps were searched again on PET-MAD alone, about three times as hard and from another seed. In rev-vdW-DF2 its top was over 0.1 eV lower (about 14% of a typical barrier) in 24, and that much higher in 11. Only 10 of the lower ones were converged saddles that lead to the products, and those were at most 0.5 eV lower.", "As a test of the program alone, VASP made r²SCAN+rVV10 single points on the same structures for 1099 steps of smaller fragments without spin. Its barriers differed from our DFT code's by a mean 0.004 eV (0.6% of their mean size), and by at most 0.03."], "outcome": "The top is a saddle that was converged on DFT's forces, with a negative curvature along its mode. DFT relaxations from its two sides gave the structures before and after it. Those could stop at 0.05 eV/Å, so either may be a shelf and no true minimum.", "top_above_the_reactants_eV": {"rev-vdW-DF2": 0.99, "r²SCAN+rVV10": 1.01, "optB88-vdW": 1.0, "RPBE": 1.2, "range": "0.21 eV, 20% of their mean size (0.02 eV without RPBE)"}, "reaction_energy_eV": {"rev-vdW-DF2": -0.79, "r²SCAN+rVV10": -0.95, "optB88-vdW": -0.74, "RPBE": -0.48, "range": "0.47 eV, 64% of their mean size (0.21 eV without RPBE)", "signs": "agree"}, "rates": {"about": "By transition-state theory, at kT/h over the highest in free energy of the top and the two sides, with no tunnelling, diffusion or count of equivalent paths. Where two fragments meet, a constant is per site, and is to be multiplied by both coverages. The adsorbate's atoms vibrate harmonically on a rigid slab, with imaginary modes and those under 50 cm⁻¹ raised to that, which understates the entropy of what is loosely bound.", "°C": [200, 300, 400], "forward": {"rev-vdW-DF2_zero_point_change_to_the_top_eV": -0.09, "rev-vdW-DF2_prefactor_over_the_top_at_300_°C_per_s": "2.1e+12", "log10_rate_constant_per_s": {"rev-vdW-DF2": [2.7, 4.4, 5.7], "r²SCAN+rVV10": [2.5, 4.3, 5.5], "optB88-vdW": [2.6, 4.3, 5.6], "RPBE": [0.5, 2.6, 4.1], "range": [2.2, 1.8, 1.6], "range_without_RPBE": [0.2, 0.1, 0.2]}}, "backward": {"rev-vdW-DF2_zero_point_change_to_the_top_eV": 0.03, "rev-vdW-DF2_prefactor_over_the_top_at_300_°C_per_s": "7.4e+12", "log10_rate_constant_per_s": {"rev-vdW-DF2": [-6.3, -3.0, -0.6], "r²SCAN+rVV10": [-8.2, -4.5, -1.9], "optB88-vdW": [-5.9, -2.6, -0.3], "RPBE": [-5.4, -2.2, 0.1], "range": [2.8, 2.3, 2.0], "range_without_RPBE": [2.3, 1.9, 1.6]}}}, "in_rev-vdW-DF2": {"apart": {"CH2NC*": "C to 1 Si and 2 Ti; N to 1 Ti", "CH2*": "C to 1 Si and 2 Ti; H to 1 Ti", "CN*": "C to 2 Si and 1 Ti; N to 1 Si and 1 Ti"}, "along_the_path": {"before": {"eV_against_the_top_on_the_structures_mesh": -0.88, "parting_N2–C3_Å": 1.35, "bonded": "C to 1 Si and 2 Ti; N to 1 Ti; C to 1 Ti"}, "top": {"eV_against_the_top_on_the_structures_mesh": 0.0, "parting_N2–C3_Å": 2.0, "bonded": "C to 1 Si and 2 Ti; N to 1 Ti; C to 1 Si and 1 Ti"}, "after": {"eV_against_the_top_on_the_structures_mesh": -0.97, "parting_N2–C3_Å": 3.75, "bonded": "C to 2 Ti; N to 1 Ti; C to 1 Si and 1 Ti"}}, "at_the_top": {"bonds_to_the_slab_Å": {"C1–Si(s)": [1.95], "C1–Ti(s)": [2.07, 2.27], "N2–Ti(s)": [1.99], "C3–Si(s)": [1.95], "C3–Ti(s)": [2.35]}, "own_bonds_Å": {"C1–N2": 1.29, "C3–H4": 1.1, "C3–H5": 1.1}, "bader_charge_e": -2.09, "bader_charges_e": {"C1": -0.45, "N2": -1.02, "C3": -0.74, "H4": 0.07, "H5": 0.05}, "work_function_eV": {"clean": 4.38, "with_it": 4.59}, "d_band_centre_of_the_bonded_atoms_when_clean_eV": 1.09, "largest_move_of_a_slab_atom_Å": 0.25, "wavenumbers_cm-1": "409i 224 259 316 383 437 490 517 653 819 868 1298 1309 2975 3066", "structure_Å": "C1 0.00 0.00 1.01; N2 -0.53 0.93 1.73; C3 0.32 2.71 1.38; H4 1.14 2.36 2.03; H5 -0.32 3.44 1.89; Ti(s) -0.29 -1.32 -0.56; Ti(s) -1.23 1.62 0.00; Si(s) 1.55 0.38 -0.10; Si(s) 0.96 2.84 -0.45"}}, "run_times": ["a search for a fragment's poses with the learned potential PET-MAD (77 atoms): 572 s on 16 vCPUs (Intel Xeon).", "a search for a step's saddles with the learned potential PET-MAD (77 atoms): 379 s on 16 vCPUs (AMD EPYC).", "rev-vdW-DF2 search for a saddle and its ends in our DFT code, with the learned potential PET-MAD choosing the steps (77 atoms): 812 s on 16 vCPUs (Intel Xeon).", "rev-vdW-DF2 relaxation of a slab in our DFT code (72 atoms): 31 s on 16 vCPUs (AMD EPYC).", "rev-vdW-DF2 single point on a slab in our DFT code, with a search for lower electronic states, 3 runs (72 to 77 atoms): 17 to 246 s each on 16 vCPUs (AMD EPYC, Intel Xeon).", "r²SCAN+rVV10 single point on a slab in our DFT code, with a search for lower electronic states, 2 runs (72 to 77 atoms): 97 to 172 s each on 16 vCPUs (AMD EPYC, Intel Xeon).", "optB88-vdW single point on a slab in our DFT code, with a search for lower electronic states, 2 runs (72 to 77 atoms): 41 to 60 s each on 16 vCPUs (AMD EPYC, Intel Xeon).", "RPBE single point on a slab in our DFT code, with a search for lower electronic states, 2 runs (72 to 77 atoms): 38 to 47 s each on 16 vCPUs (Intel Xeon).", "searches for saddles and their ends with a learned potential, and not DFT (77 atoms): 18 s on one shared H100.", "rev-vdW-DF2 force constants of an adsorbate by finite differences in our DFT code (77 atoms): 688 s on 16 vCPUs (Intel Xeon)."]}